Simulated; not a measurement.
{"formula": "Nb5Ir4Au", "space_group": "P4/mmm", "property": "Mössbauer parameters", "of": {"nucleus": "193Ir"}, "method": {"name": "r²SCAN", "program": "dft", "known_error": "These runs use's own PAW data, which differ from the ground state's."}, "notes": ["Spin–orbit coupling is left out, which can move the gradients at and beside Ir and Au. In our tests it moved some heavy elements' by next to nothing, and Bi's in Bi₂Se₃ by over half."], "caution": "Some of these results are doubtful; see the notes after them.", "structure": {"cell": {"a": 2.858, "c": 19.777}, "sites": [["Nb", "1a", 0, 0, 0], ["Nb", "2g", 0, 0, 0.1958], ["Nb", "2g", 0, 0, 0.3902], ["Ir", "2h", 0.5, 0.5, 0.0972], ["Ir", "2h", 0.5, 0.5, 0.2946], ["Au", "1d", 0.5, 0.5, 0.5]], "relaxed_in": "r²SCAN", "starting_structure": "a calculated one from the Alexandria database"}, "values": {"sites": {"Ir1": {"isomer_shift_mm_per_s": 1.1, "quadrupole_splitting_mm_per_s": 1.28, "Vzz_1e21_V_per_m2": 8.28, "asymmetry": 0, "Vzz_axis": "along c"}, "Ir2": {"isomer_shift_mm_per_s": 1.14, "quadrupole_splitting_mm_per_s": 0.23, "Vzz_1e21_V_per_m2": 1.49, "asymmetry": 0, "Vzz_axis": "along c"}}, "mean_isomer_shift_mm_per_s": 1.12}, "ground_state": {"method": "r²SCAN", "program": "dft", "energy_above_hull_meV_per_atom": 9, "magnetic_order": "none"}, "notes_on_the_results": {"notes": ["The parameters are for atoms at rest. Velocities are for the γ ray of 73 keV. The splitting has the sign of eQVzz, for the ground level's tabulated quadrupole moment Q of +751 mb (Stone, IAEA, INDC(NDS)-0833, 2021). A site's number counts its element's sites in the structure's order.", "At Ir2, a coarser mesh of k-points changes the quadrupole splitting by 0.04 mm/s.", "By Löwdin's projections in the DFT code, Ir1's d orbitals hold 7.92 electrons, and dxy + dx²−y² − (dxz + dyz)/2 − dz² is 0.00, with z along the axis of Vzz; Ir2's d orbitals hold 7.88 electrons, and dxy + dx²−y² − (dxz + dyz)/2 − dz² is +0.02, with z along the axis of Vzz. These counts move charge from anions to cations, so they compare only between sites with like neighbours, and to about 0.03 electron. A positive imbalance makes Vzz more positive, but uneven p orbitals, which aren't counted, often outweigh it.", "The isomer shift is against Ir metal, from the density at the nucleus by a straight line that is fitted to the measured shifts of 7 sites. So few sites make the known error itself unsure, and five of them are complex ions, which we calculated in salts of our own choice."]}, "run_times": {"this_property": ["r²SCAN single point with electric field gradients (10 atoms, 2,352 k-points): 2.0 min on 4 vCPUs (Intel Xeon).", "r²SCAN single point with electric field gradients on a coarser k-mesh as a check (10 atoms, 1,156 k-points): 47 s on 4 vCPUs (Intel Xeon).", "r²SCAN single point (10 atoms, 576 k-points): 31 s on 4 vCPUs (AMD EPYC).", "Together these used 13 vCPU-minutes."]}}